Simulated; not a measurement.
{"material": "amorphous SiO₂/largely crystalline HfO₂ with an oxide layer of 75% W and 25% Ge", "family": "dipole layers between amorphous silica and largely crystalline hafnia", "design": {"dopant": "W", "codopant": "Ge", "share": 25}, "added_cations_1e14_per_cm2": {"Ge": 1.81, "W": 5.44}, "method": "Learned potentials made this structure. NEP89 quenched the two films, and PET-MAD relaxed them, and then, with every mass set to 25 u, melted the middle of the stack at 5000 K, held it at 3200 K for 4.5 ps, cooled it to 1400 K in 9 ps and then to 100 K, and relaxed it. r²SCAN at 500 eV (PAW, Γ point, dipole correction) then relaxed it for up to 12 steps, towards 0.12 eV/Å. Atoms tagged 0 stayed where the potentials put them, and those tagged 2 moved as one body. The undoped stacks' and crystalline oxides' values were calculated beforehand in the DFT code, with the same PAW files. A threshold shift is the vacuum step of a blank, which is the same stack with a layer of HfO₂, less this stack's.", "check_against_measurements": "This method missed its check: for six elements, differences between mean shifts were 0.32 V off, where 0.25 was allowed and predicting no change gives 0.44. That supports a large change's direction, and not its size. The other quantities are unchecked. No measured shift was compared for Ge. No measured shift was compared for W.", "limits": "There is no silicon channel, gate metal or fixed charge, and the layer was put at the interface by hand. The potentials have no explicit long-range electrostatics. PET-MAD's energies favour large dipoles more than r²SCAN's do, so it probably exaggerates differences between layers. The slab's free faces can set its gap. The melt's height is fixed by an assumed volume for each oxide, which the added thickness mostly repeats.", "note": "This is one small glass. Its step scatters from glass to glass by 0.6 to 1.2 V, depending on the layer, so only the mean of many is a prediction. A state's shares are as the DFT code divides it among the atoms, and another division would give other shares.", "zero_of_the_shifts": "The blank only adds HfO₂ to HfO₂, which should shift nothing, yet its vacuum step lies 0.26 ± 0.05 V from that of the stack with no layer, for an unknown cause. So the zero of these shifts is unsure by about that much, and those from the blank were mostly more negative than the measured ones.", "threshold_shift_of_all_cells_V": {"mean": -0.291, "standard_error": 0.09, "cells": 120, "mean_from_the_stack_with_no_layer": -0.028}, "r2SCAN": {"vacuum_step_hafnia_less_silica_eV": -1.647, "slab_gap_eV": 3.227, "highest_filled_state_shares": {"Si": 0.0, "O": 0.95, "Hf": 0.03, "W": 0.0, "Ge": 0.02}, "lowest_empty_state_shares": {"Si": 0.0, "O": 0.39, "Hf": 0.07, "W": 0.54, "Ge": 0.0}, "threshold_shift_V": 0.229, "largest_force_left_eV_per_angstrom": 0.343, "dopants": {"Ge": {"effective_coordination_number": 3.94, "oxygen_bond_angstrom": 1.764, "share_of_its_oxygens_on_Si": 0.62, "share_of_its_oxygens_on_Hf": 0.25}, "W": {"effective_coordination_number": 4.2, "oxygen_bond_angstrom": 1.802, "share_of_its_oxygens_on_Si": 0.27, "share_of_its_oxygens_on_Hf": 0.5}}, "Si_O_Si_bridges": 41, "oxygens_on_one_Si": 15, "O_O_bonds": 0}, "structure_from_the_learned_potentials": {"cell_angstrom": [10.5, 10.5, 30.0], "elements": "Si O O Si Si Si Si O O Si Si O Si O O O O O O Si O O Si O O O O Si O Si O Si O O O O O O Si O O O Si O Si O Si Si O Si O Si Si O O Si O O O O O O O Si O Si O O O O O O O O O Hf Hf Hf O O O Hf O Hf O Hf O Hf Hf Hf O O O Hf O O Hf Hf O O Hf Hf O O O Hf O O Hf O O Hf O O O O O Hf Hf O O Hf O O Hf O O Hf Hf O O O O O O O O O O O Hf O O O O W O O O O W O O O O Ge O O O O Ge O W O W O O O O W W O O O", "tags": "000110000011010101110110011001011111011101001111100011011110010010101010121212222212222122112112112121211122111211212122112212222111211211211122111111111111111111111111111111", "positions_angstrom": [[0.76, 0.581, 5.723], [4.452, 4.374, 7.889], [8.65, 3.185, 6.612], [4.021, 3.768, 11.821], [1.633, 7.0, 11.491], [4.683, 7.5, 6.423], [5.706, 1.906, 5.816], [0.191, 9.733, 6.43], [2.17, 0.05, 5.071], [8.631, 1.666, 6.023], [8.83, 8.21, 17.907], [4.768, 8.128, 10.152], [9.533, 9.768, 7.573], [6.592, 3.481, 15.056], [4.379, 6.017, 5.81], [0.794, 5.586, 11.304], [1.183, 1.844, 6.649], [7.582, 1.682, 10.89], [8.794, 6.167, 10.828], [5.159, 9.51, 10.873], [5.341, 3.475, 5.551], [5.44, 10.371, 9.506], [7.275, 5.892, 10.387], [3.704, 10.429, 7.326], [3.813, 7.754, 7.779], [3.948, 9.85, 11.902], [0.221, 7.053, 8.87], [9.352, 4.511, 7.216], [2.787, 3.875, 5.912], [7.461, 2.727, 13.903], [4.206, 8.718, 5.432], [5.277, 6.34, 12.851], [10.207, 9.739, 9.043], [7.668, 3.721, 12.617], [4.756, 10.303, 19.52], [5.397, 2.999, 11.554], [7.197, 1.58, 5.273], [2.323, 7.615, 12.813], [3.564, 3.426, 8.942], [6.334, 6.278, 11.635], [8.646, 0.603, 7.266], [3.445, 4.133, 10.377], [1.56, 3.396, 6.86], [2.054, 3.38, 8.405], [3.398, 7.882, 9.32], [3.11, 2.695, 12.658], [0.651, 8.526, 9.536], [6.969, 3.169, 11.239], [2.184, 8.98, 9.201], [7.62, 7.162, 7.571], [9.89, 1.242, 5.03], [4.726, 0.668, 8.356], [3.405, 8.832, 13.173], [4.163, 5.158, 12.634], [8.622, 8.436, 7.568], [7.37, 0.567, 12.077], [7.034, 6.75, 9.032], [3.945, 1.87, 9.174], [1.219, 5.195, 17.62], [9.582, 4.357, 8.812], [0.354, 4.46, 6.581], [6.124, 5.029, 17.362], [4.675, 0.869, 5.096], [4.265, 4.461, 6.265], [6.563, 9.746, 11.631], [3.661, 10.243, 5.701], [2.71, 6.762, 10.264], [8.454, 5.859, 6.987], [0.586, 8.219, 11.117], [5.608, 1.663, 7.433], [7.086, 4.291, 10.086], [6.298, 7.531, 6.684], [2.429, 5.007, 21.202], [6.628, 1.555, 24.968], [5.932, 1.224, 17.545], [5.19, 1.554, 23.442], [6.115, 1.55, 19.551], [10.445, 5.05, 23.438], [6.302, 10.303, 23.155], [9.073, 5.048, 24.906], [3.776, 6.81, 22.962], [10.44, 1.554, 23.439], [8.061, 9.155, 16.842], [5.187, 8.555, 23.448], [3.774, 10.307, 22.959], [7.775, 10.302, 24.54], [9.034, 3.294, 22.954], [3.65, 6.766, 20.876], [7.778, 6.802, 24.54], [7.778, 3.299, 24.538], [2.293, 6.685, 19.393], [10.13, 5.058, 21.338], [3.817, 8.559, 24.92], [1.018, 5.076, 19.751], [7.71, 1.473, 21.017], [9.028, 6.804, 22.955], [3.385, 10.35, 20.92], [8.763, 10.185, 20.729], [1.376, 8.554, 24.967], [7.661, 5.225, 20.725], [2.525, 6.804, 24.544], [8.688, 3.326, 20.786], [6.311, 3.302, 23.146], [7.106, 0.023, 15.228], [9.761, 9.214, 18.831], [3.596, 3.317, 20.897], [1.062, 3.302, 23.147], [6.634, 5.05, 24.968], [10.061, 1.996, 16.037], [4.914, 8.515, 21.327], [7.33, 10.273, 19.163], [2.527, 3.302, 24.541], [8.845, 2.212, 14.488], [9.654, 7.167, 16.933], [1.054, 6.804, 23.154], [2.439, 8.54, 21.015], [1.052, 10.305, 23.153], [8.84, 6.889, 20.839], [2.523, 10.305, 24.544], [9.069, 8.554, 24.91], [5.887, 5.943, 14.332], [6.028, 8.635, 19.591], [3.818, 1.554, 24.916], [3.783, 3.3, 22.958], [6.084, 4.891, 19.425], [6.303, 6.805, 23.156], [1.381, 5.051, 24.967], [10.439, 8.555, 23.44], [5.194, 5.051, 23.443], [7.578, 8.555, 21.078], [3.992, 3.872, 15.671], [10.208, 8.618, 21.273], [9.024, 10.305, 22.953], [4.963, 4.997, 21.276], [4.898, 1.609, 21.318], [6.629, 8.553, 24.97], [2.349, 1.655, 21.082], [7.342, 3.24, 19.289], [1.376, 1.557, 24.968], [10.243, 1.314, 20.919], [1.132, 8.396, 19.464], [0.601, 1.458, 12.173], [3.822, 5.053, 24.912], [9.068, 1.549, 24.913], [1.288, 2.069, 14.814], [0.09, 5.655, 16.354], [7.762, 7.412, 18.857], [3.666, 8.844, 14.917], [0.787, 1.595, 17.782], [1.011, 6.044, 14.976], [3.782, 8.13, 16.578], [10.226, 3.32, 19.479], [4.772, 7.838, 12.989], [2.298, 8.477, 17.541], [9.747, 4.084, 16.131], [7.307, 0.316, 17.051], [1.684, 10.459, 19.529], [10.298, 6.736, 19.453], [8.668, 1.38, 17.256], [8.681, 10.402, 12.803], [10.182, 5.684, 9.9], [10.112, 10.424, 15.336], [1.034, 1.791, 19.536], [4.838, 3.288, 19.314], [1.893, 1.43, 13.267], [6.649, 1.461, 13.24], [4.083, 6.413, 16.313], [5.13, 6.769, 19.432], [2.294, 10.182, 13.525], [5.428, 4.776, 15.72], [8.646, 9.76, 14.554], [8.698, 8.066, 14.367], [2.164, 3.272, 19.319], [5.204, 8.696, 17.47]]}, "structure_after_r2SCAN": {"cell_angstrom": [10.5, 10.5, 30.0], "elements": "Si O O Si Si Si Si O O Si Si O Si O O O O O O Si O O Si O O O O Si O Si O Si O O O O O O Si O O O Si O Si O Si Si O Si O Si Si O O Si O O O O O O O Si O Si O O O O O O O O O Hf Hf Hf O O O Hf O Hf O Hf O Hf Hf Hf O O O Hf O O Hf Hf O O Hf Hf O O O Hf O O Hf O O Hf O O O O O Hf Hf O O Hf O O Hf O O Hf Hf O O O O O O O O O O O Hf O O O O W O O O O W O O O O Ge O O O O Ge O W O W O O O O W W O O O", "tags": "000110000011010101110110011001011111011101001111100011011110010010101010121212222212222122112112112121211122111211212122112212222111211211211122111111111111111111111111111111", "positions_angstrom": [[0.76, 0.581, 5.723], [4.452, 4.374, 7.889], [8.65, 3.185, 6.612], [4.205, 3.592, 11.824], [1.703, 6.909, 11.478], [4.683, 7.5, 6.423], [5.706, 1.906, 5.816], [0.191, 9.733, 6.43], [2.17, 0.05, 5.071], [8.631, 1.666, 6.023], [9.13, 7.429, 17.852], [4.83, 8.002, 10.098], [9.533, 9.768, 7.573], [7.003, 3.092, 14.906], [4.379, 6.017, 5.81], [0.839, 5.516, 11.287], [1.183, 1.844, 6.649], [7.657, 1.485, 10.662], [8.828, 6.118, 10.826], [5.282, 9.358, 10.812], [5.341, 3.475, 5.551], [5.399, 10.325, 9.502], [7.342, 5.755, 10.339], [3.704, 10.429, 7.326], [3.813, 7.754, 7.779], [4.195, 9.633, 11.976], [0.236, 7.046, 8.891], [9.352, 4.511, 7.216], [2.787, 3.875, 5.912], [7.862, 2.31, 13.776], [4.206, 8.718, 5.432], [5.434, 6.058, 12.887], [10.233, 9.711, 9.042], [8.072, 3.317, 12.497], [5.182, 9.532, 19.438], [5.636, 2.899, 11.625], [7.197, 1.58, 5.273], [2.466, 7.449, 12.793], [3.575, 3.412, 8.94], [6.371, 6.023, 11.583], [8.646, 0.603, 7.266], [3.6, 4.044, 10.413], [1.56, 3.396, 6.86], [2.054, 3.38, 8.405], [3.42, 7.829, 9.318], [3.345, 2.435, 12.595], [0.683, 8.506, 9.563], [7.181, 2.983, 11.157], [2.229, 8.954, 9.261], [7.62, 7.162, 7.571], [9.89, 1.242, 5.03], [4.726, 0.668, 8.356], [3.625, 8.576, 13.217], [4.254, 4.936, 12.716], [8.622, 8.436, 7.568], [7.618, 0.308, 11.794], [7.064, 6.664, 9.021], [3.94, 1.851, 9.17], [1.64, 4.461, 17.49], [9.582, 4.357, 8.812], [0.354, 4.46, 6.581], [6.402, 4.399, 17.269], [4.675, 0.869, 5.096], [4.265, 4.461, 6.265], [6.775, 9.492, 11.409], [3.661, 10.243, 5.701], [2.739, 6.678, 10.217], [8.454, 5.859, 6.987], [0.672, 8.161, 11.147], [5.608, 1.663, 7.433], [7.243, 4.143, 10.039], [6.298, 7.531, 6.684], [2.897, 4.202, 21.094], [7.106, 0.75, 24.886], [6.401, 0.347, 17.415], [5.668, 0.749, 23.36], [6.601, 0.747, 19.447], [10.924, 4.245, 23.356], [6.78, 9.498, 23.073], [9.551, 4.243, 24.824], [4.254, 6.005, 22.881], [10.918, 0.749, 23.357], [8.087, 8.262, 16.958], [5.666, 7.75, 23.366], [4.252, 9.502, 22.878], [8.254, 9.498, 24.458], [9.513, 2.489, 22.873], [4.088, 5.972, 20.793], [8.256, 5.997, 24.458], [8.257, 2.494, 24.456], [2.723, 5.911, 19.315], [10.607, 4.259, 21.252], [4.295, 7.754, 24.838], [1.48, 4.277, 19.647], [8.171, 0.734, 20.96], [9.506, 5.999, 22.874], [3.831, 9.552, 20.839], [9.184, 9.384, 20.697], [1.854, 7.75, 24.885], [8.111, 4.405, 20.672], [3.004, 5.999, 24.463], [9.143, 2.543, 20.694], [6.789, 2.497, 23.065], [7.736, -0.768, 14.961], [10.104, 8.406, 18.752], [4.071, 2.512, 20.801], [1.54, 2.497, 23.065], [7.112, 4.245, 24.886], [10.4, 1.398, 16.014], [5.364, 7.743, 21.25], [7.732, 9.48, 19.27], [3.005, 2.497, 24.459], [9.182, 1.68, 14.418], [9.965, 6.472, 16.805], [1.533, 5.999, 23.072], [2.886, 7.748, 20.927], [1.531, 9.5, 23.072], [9.282, 6.069, 20.76], [3.001, 9.5, 24.462], [9.547, 7.749, 24.828], [6.182, 5.551, 14.262], [6.462, 7.852, 19.536], [4.296, 0.75, 24.834], [4.262, 2.496, 22.877], [6.541, 4.107, 19.335], [6.781, 6.0, 23.075], [1.86, 4.246, 24.885], [10.918, 7.75, 23.358], [5.672, 4.246, 23.361], [8.035, 7.715, 21.048], [4.398, 3.248, 15.484], [10.668, 7.809, 21.186], [9.503, 9.5, 22.871], [5.435, 4.185, 21.191], [5.379, 0.818, 21.23], [7.107, 7.748, 24.888], [2.804, 0.861, 20.992], [7.815, 2.46, 19.161], [1.854, 0.752, 24.887], [10.701, 0.505, 20.805], [1.516, 7.599, 19.409], [0.862, 1.167, 12.257], [4.3, 4.248, 24.83], [9.546, 0.744, 24.831], [1.606, 1.845, 14.862], [0.38, 4.91, 16.339], [8.181, 6.531, 18.847], [3.848, 8.445, 14.975], [1.173, 0.83, 17.682], [1.133, 5.131, 14.836], [3.986, 7.487, 16.502], [10.687, 2.528, 19.393], [4.959, 7.563, 13.044], [2.469, 7.684, 17.447], [9.902, 3.398, 16.333], [7.721, -0.523, 16.775], [2.122, 9.664, 19.426], [10.723, 5.912, 19.347], [9.112, 0.449, 17.107], [9.045, 10.16, 12.26], [10.22, 5.658, 9.899], [10.613, 10.009, 14.964], [1.488, 0.985, 19.433], [5.31, 2.503, 19.214], [2.188, 1.188, 13.31], [7.018, 1.056, 13.118], [4.306, 5.794, 16.091], [5.569, 5.978, 19.386], [2.62, 9.961, 13.636], [5.74, 4.276, 15.601], [9.238, 9.442, 13.982], [9.426, 7.768, 13.82], [2.628, 2.462, 19.207], [5.373, 7.949, 17.465]]}, "run_times": ["melt and quench of 2 cells with the learned potential PET-MAD, 64 runs (174 atoms): 2,269 to 6,109 s each on 4 vCPUs (AMD EPYC, Intel Xeon).", "r²SCAN relaxation, 127 runs (174 atoms): 127 to 1,361 s each on 16 vCPUs (AMD EPYC, Intel Xeon).", "HSE06 single point, 4 runs (174 atoms): 421 to 807 s each on 16 vCPUs (AMD EPYC, Intel Xeon)."]}